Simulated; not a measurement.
{"formula": "CsBiN", "space_group": "C2/m", "property": "optical response and colour of a metal", "method": {"name": "r²SCAN+rVV10", "program": "dft", "known_error": "In our tests on 21 metals, its reflectance near 633 nm missed the measured one by 4 percentage points in the median, but by 19 to 28 in copper, TiN and AuAl₂, and in an earlier test by 38 in VN."}, "notes": ["The spectrum is that of independent particles, without local fields or spin–orbit coupling. The free electrons' damping isn't calculated, but taken as 0.1 eV. The transitions between bands are smeared by 0.1 eV, and their lifetimes, which would smooth peaks and dips, are left out.", "A reflectance is a flat surface's at normal incidence, and the colour is that of its mirror reflection in daylight. They and ε are means over polarisations. The film is free-standing and has that mean ε, and the sunlight is AM1.5G. The sphere is far smaller than the wavelength, and a value for a range is a mean over photon energy. The dip is the lowest clear local minimum from 390 to 750 nm, and its place is only rough.", "The lowest plasmon is taken as the first energy at which ε₁ rises through zero with an ε₂ under 2, or under 5 if that zero is sharp. The strongest peak of energy loss can lie far higher. Over 8 eV ε₁ often grazes zero, so the plasmon can be many eV wide, and another zero could have counted. Its energy hasn't been tested against measurement."], "caution": "The crystal's structure or ground state is in some doubt; see the notes after the results.", "values": {"unscreened_plasma_energy_of_free_electrons_eV": 1.34, "least_unscreened_plasma_energy_over_polarisations_eV": 1.06, "polarisation_of_plasmon_and_onset": "in the direction in which the crystal conducts best", "lowest_plasmon_eV": 9.83, "interband_onset_eV": null, "reflectance_percent": {"450 nm": 25, "550 nm": 26, "633 nm": 29, "650 nm": 30}, "permittivity_at_633_nm": {"ε1": 3.2, "ε2": 7.0}, "dip_in_reflectance": {"wavelength_nm": 460, "reflectance_percent": 24}, "interband_ε2": {"0.5 eV": 19, "0.75 eV": 14, "1 eV": 12, "1.25 eV": 10, "1.5 eV": 8.3, "2 eV": 6.9, "3 eV": 7.0, "5 eV": 4.6}, "colour_CIELAB": {"L*": 59, "a*": 2, "b*": 3, "C*": 3}, "sunlight_absorbed_by_an_opaque_piece_percent": 66, "daylight_through_a_10_nm_film_percent": 53, "width_of_hyperbolic_range_eV": 0.0, "absorption_of_a_small_sphere_in_water_um2_per_um3": {"400 to 700 nm": 17, "700 to 1350 nm": 11}, "mean_interband_ε2_from_800_to_2500_nm": 12}, "structure": {"cell": {"a": 9.63, "b": 5.491, "c": 8.312, "beta": 109.54}, "sites": [["Cs", "4i", 0.0896, 0, 0.3085], ["Bi", "4i", 0.3274, 0, 0.9765], ["N", "4i", 0.4388, 0, 0.4675]], "relaxed_in": "r²SCAN+rVV10", "starting_structure": "a calculated one from the Alexandria database"}, "ground_state": {"method": "r²SCAN+rVV10", "program": "dft", "energy_above_hull_meV_per_atom": 29, "magnetic_order": "none"}, "notes_on_the_results": {"notes": ["The free electrons' plasma energy is 1.34 eV (1.5 nearly perpendicular to the bc plane, 1.4 along b and 1.1 at 7° from c). The plasmon is given for light polarised in the direction in which the crystal conducts best. That polarisation's ε₁ first rises through zero at 0.31 eV, but with an ε₂ of 33 that is too damped to count as a plasmon. The lowest zero that is sharp, or has little loss, is the plasmon at 9.83 eV.", "Up to 8 eV, the mean ε₂ of the transitions between bands has a local peak of 7.7 at 3.2 eV. For light polarised in the direction in which the crystal conducts best, the ε₂ of the transitions between bands is already over 1 at 0.3 eV, the lowest energy that is looked at, so no onset is given. A clear window, in which it stays under 1 just above the plasmon, is looked for only where the plasmon lies under 5 eV.", "At 633 nm, by axis, ε is 0.75 + 2.8i perpendicular to the ab plane, 4.5 + 9.1i along b and 4.5 + 9.2i along a. Depending on the polarisation, the reflectance runs from 18 to 35%, a contrast of 17 points.", "The absorption of a small sphere of it in water has no strong, clear peak between 0.5 and 5 eV, but rises to 95 μm² per μm³ by 5 eV. The sphere's plasmon needs ε₁ near −3.5 and a small ε₂.", "From 5.42 eV to 7.75 eV, ε₁ is negative for one polarisation and positive for another, and that is the widest of several such stretches. But to count as hyperbolic it has to be larger in size than ε₂ in both, and no such range is 0.05 eV wide. Within that stretch it comes nearest at 6.12 eV, where ε is −0.75 + 1.9i along b and 2.2 + 2.7i perpendicular to the ab plane.", "The remaining notes are on the crystal's structure and ground state.", "The crystal's relaxation moved far from the starting structure."]}, "run_times": {"this_property": ["r²SCAN+rVV10 single point with independent-particle optics (6 atoms, 320 k-points, 160-point k-mesh for the optics, 86 bands, k·p interpolation between the k-points): 89 s on 4 vCPUs (Intel Xeon)."]}}